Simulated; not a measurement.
{"material": "amorphous As₁₅Ge₆S₇₉", "nominal_atomic_percent": {"As": 15.0, "Ge": 6.0, "S": 79.0}, "how_its_cells_were_made": "A learned potential (a NEP) cooled 6 melts of about 100 atoms (starting temperature 1200 K) at 0.7 K/ps, under 0.3 GPa, and another, PET-MAD, annealed them. VASP, in r²SCAN+rVV10 without spin, then relaxed each glass's atoms and volume at 0 K. The melts were cooled under a load, which was chosen to bring six trial glasses near their measured densities. So fast a quench leaves more disorder than a real glass has, and the composition may really crystallise or unmix.", "cell": "Number 2 of 6. One cell's values scatter about the glass's.", "atoms_in_the_cell": {"As": 14, "Ge": 6, "S": 77}, "structure": {"method": "A learned potential's quench, last relaxed in r²SCAN+rVV10 by our DFT code.", "cubic_cell_side_angstrom": 13.775, "positions_angstrom": {"As": [[4.4, 1.41, 5.01], [7.23, 11.52, 8.0], [6.38, 4.45, 10.58], [0.6, 2.06, 9.29], [2.86, 13.5, 7.26], [11.19, 3.36, 2.03], [8.42, 7.09, 12.07], [8.12, 0.61, 6.2], [2.33, 10.54, 8.87], [8.19, 9.53, 1.21], [5.76, 0.74, 10.64], [0.63, 3.23, 5.32], [1.43, 4.62, 2.14], [5.16, 6.24, 7.71]], "Ge": [[11.91, 4.49, 7.11], [3.58, 8.7, 13.1], [9.07, 11.42, 5.15], [4.51, 8.59, 9.81], [4.92, 10.45, 1.72], [7.02, 12.78, 2.67]], "S": [[10.99, 11.74, 9.15], [8.36, 6.26, 0.49], [13.64, 9.46, 6.27], [13.51, 4.81, 0.62], [2.81, 3.47, 0.71], [10.32, 3.32, 13.68], [1.59, 9.4, 12.34], [4.97, 0.63, 7.05], [10.71, 7.07, 12.24], [10.31, 6.09, 7.16], [12.75, 9.01, 0.52], [10.56, 0.07, 13.48], [0.41, 7.96, 13.3], [0.75, 5.5, 5.34], [0.46, 0.91, 11.27], [6.62, 3.2, 0.24], [0.92, 2.66, 3.13], [7.31, 2.39, 10.79], [9.05, 4.89, 4.4], [2.7, 8.32, 8.52], [12.77, 12.91, 2.15], [1.81, 5.08, 11.77], [11.43, 1.88, 12.78], [7.75, 10.69, 10.14], [6.06, 6.76, 5.67], [3.4, 7.7, 1.33], [3.75, 3.53, 5.67], [12.07, 12.62, 0.11], [4.21, 10.75, 10.18], [10.0, 13.44, 5.29], [6.32, 4.39, 8.3], [4.35, 1.43, 12.31], [13.7, 12.53, 7.31], [1.9, 13.25, 11.05], [12.05, 8.71, 7.24], [8.22, 13.54, 8.33], [2.76, 2.89, 9.37], [12.08, 5.46, 1.94], [3.24, 13.52, 12.6], [6.93, 11.81, 4.68], [3.04, 9.45, 2.39], [6.11, 2.24, 1.98], [13.15, 11.41, 5.68], [3.21, 11.29, 6.89], [8.52, 5.17, 10.88], [4.99, 10.4, 13.29], [2.43, 0.26, 5.1], [12.06, 3.21, 5.31], [0.22, 5.4, 7.34], [6.55, 5.28, 0.58], [11.2, 7.81, 10.35], [4.3, 4.58, 3.93], [12.62, 9.26, 10.56], [4.87, 12.65, 2.14], [10.48, 10.47, 3.68], [0.49, 11.56, 2.01], [3.36, 4.95, 13.2], [12.05, 13.27, 8.34], [4.61, 7.35, 11.67], [7.87, 3.82, 5.67], [6.48, 9.14, 2.6], [4.33, 6.49, 4.61], [7.72, 1.15, 2.74], [11.43, 3.33, 8.99], [13.1, 3.74, 10.13], [9.06, 3.96, 2.58], [9.01, 2.59, 6.89], [8.87, 10.25, 7.02], [8.44, 11.79, 1.27], [6.36, 7.85, 8.83], [8.4, 12.3, 11.22], [11.78, 11.1, 10.95], [6.83, 13.19, 12.18], [10.95, 7.52, 5.86], [2.6, 4.86, 9.92], [9.67, 8.79, 2.89], [13.46, 9.66, 2.34]]}}, "density": {"method": "The volume that VASP's r²SCAN+rVV10 gave after the learned potential's quench.", "known_error": "It was about 4% under the measured density in 32 chalcogenide glasses and films.", "g_per_cm3": 2.51}, "thermal_conductivity": {"method": "Calculated by the harmonic theory of Allen and Feldman, in r²SCAN+rVV10 without spin, by our plane-wave PAW DFT code. That relaxed the cell's atoms again at its volume, to 0.003 eV/Å, and found its force constants by perturbation theory, at 300 eV and Γ. They were interpolated to 4×4×4 wavevectors, with the long-ranged forces of the Born charges. A mode's diffusivity sums its couplings to the others by the heat flux, and we gave that sum's delta function a Gaussian's standard deviation of 0.63 meV, which is four spacings of the lower half of the modes. The modes have Bose–Einstein statistics, and the structure is frozen at every temperature. Anharmonicity, the long free paths of sound waves, any electrons' heat and a film's interfaces are left out.", "known_error": "It usually reads low, and it failed its check on changes. For about 35 chalcogenide glasses and films at room temperature, it gave a median of about 0.75 of the measured value, and 0.6 to 1.15 for eight in ten. Most bulk selenides read about 0.7, as did Ge₂Sb₂Te₅, the best-measured film, while one laboratory's films and two Te-rich glasses mostly read high. It followed the changes among bulk Ge–Ga–Se glasses, but among like tellurides it did worse than assuming none. Other temperatures are unchecked, and many such glasses soften or crystallise below 600 K.", "at_300_k_w_per_m_k": 0.164, "along_x_y_and_z_at_300_k_w_per_m_k": [0.153, 0.17, 0.167], "by_temperature_w_per_m_k": {"100 K": 0.141, "150 K": 0.153, "200 K": 0.158, "250 K": 0.162, "300 K": 0.164, "400 K": 0.166, "500 K": 0.167, "600 K": 0.167}}, "dielectric_response": {"method": "Perturbation theory in r²SCAN+rVV10 by our DFT code, on one shifted k-point, with the ions' part from the harmonic modes at Γ. One soft mode can dominate that part in a cell.", "known_error": "These weren't checked against measurements, and defect levels in a quenched cell's gap can inflate them. In 99 chalcogenide cells the electronic constant was a median 6% above that of a method in VASP, and the static one 9%.", "electronic_dielectric_constant": 5.11, "static_dielectric_constant": 6.27, "mean_born_charges_e": {"As": 1.71, "Ge": 2.45, "S": -0.5}}, "run_times": ["r²SCAN+rVV10 relaxation, perturbation theory with a field and Allen–Feldman sums in our DFT code (97 atoms): 557 s on 16 vCPUs (AMD EPYC)."]}